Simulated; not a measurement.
{"property": "capture of carriers at a defect's level", "host": "Hf₀.₅Zr₀.₅O₂ in hafnia's polar orthorhombic form, with Hf and Zr in alternate (001) planes", "formula": "HfZrO4", "space_group": "Pc", "defect": "Ga on a site of Hf next to La on a site of Zr", "symbol": "Ga_Hf–La_Zr", "level": "(-2/-3)", "method": "Every value is calculated by DFT, and not measured, in our plane-wave PAW DFT code. Each is under its method's name: the screened hybrid HSE06; DD-r²SCAN, which is r²SCAN with a share of 1/ε∞ = 0.205 of unscreened exact exchange; the middle-range hybrid HISS; or plain r²SCAN, whose gap is too narrow. The cell has 144 sites, on r²SCAN's lattice, with one mean-value k-point and smooth cutoffs centred on 510 eV (HSE06 and HISS) and 540 eV (DD-r²SCAN and r²SCAN). Each charge's start came from a search of many sites, shapes and spins in r²SCAN and HSE06, on an earlier build. HSE06 relaxed those starts. To find two states that a downhill path joins, one charge's structure is then given the other charge and relaxed. Each method relaxed both states at those spins, and followed each along the line through the minima, with closed shells kept unpolarised. Lower electronic states were searched for at both minima's structures, and not at the other points. The points take a looser SCF tolerance than the default, which moved a test's energy by under 0.2 meV. Where the carrier leaves its orbital on the defect, the difference of the two curves is extended as a straight line. Levels have Kumagai and Oba's correction (Phys. Rev. B 89, 195205), and count from that method's own band edges. The ions beyond the cell are added, as a second vibration that a point charge displaces, to the relaxation energies, Huang–Rhys factors, light, barriers and cross-sections. Cross-sections follow Alkauskas, Yan and Van de Walle (Phys. Rev. B 90, 075202), on each method's anharmonic curves. All take HSE06's electron–phonon coupling with the bands within 26 meV of the edge, uncorrected for the cell's charge, and a point charge's Sommerfeld factor at HSE06's harmonic mean mass. That analysis is by our own code. There is no spin–orbit coupling, dispersion term, vibrational entropy or narrowing of the gap by vibrations.", "lab_check": {"result": "This kind missed most of the marks that were set before it was compared with measurements. Only its levels passed. The figures are HSE06's, mostly for Si, Ge and GaN, and no gate oxide or silicon nitride was checked.", "levels": "Passed in HSE06 and DD-r²SCAN, and missed in the other two. 55 of 57 were found, and missed by 0.13 eV on average (10% of the gap), and by up to 0.67. DD-r²SCAN's missed by 0.13, HISS's by 0.18 and r²SCAN's by 0.28. Differences within a host missed by 0.14 eV, which is 90% of their mean size, though those over 0.2 eV had the right sign in 93% of pairs. The only three in oxides (Ga₂O₃ and ZnO) were all about 0.4 eV too shallow (34 to 71% of their depth). HSE06's gaps of GaN and AlN are 8% too narrow, and the other hybrids' 5 to 16% too wide. Oxides' gaps may be further off.", "relaxation_energies": "Missed. 20 were too large by 0.17 eV on average (53% of the measured mean), as an offset and not a factor, and the other hybrids' were larger still. In GaN about 0.07 eV of that comes from how the measured ones are defined. Changes within a host were good to 28%, and those over 0.1 eV had the right sign in 96% of pairs. Ten phonon energies were 37% too low, largely as they leave out the ions beyond the cell.", "light": "Missed. All 16 energies were too low, by 0.45 eV on average (17%; DD-r²SCAN's missed by 12% and HISS's by 11%) and by up to 1.3 in ZnO, though changes over 0.2 eV within a host all had the right sign. Ten widths in GaN were within 11% on average, but their order was unreliable.", "cross_sections": "Missed badly. 30 of 44 got a value. The 16 that release under three times their relaxation energy were off by a median factor of 10, and by up to 10⁵. The other 14 were off by a median factor of about 6,000, and by up to 10¹⁰ or more, nearly all too low, as were all 7 at attractive centres.", "barriers": "Missed. The cross-sections' own had a value for only 11, which missed by 0.02 eV on average, or as much as their size. Of the 16 classical barriers on the curves, 8 were under 0.1 eV, and the rest were 0.12 to 2.3 eV. So a high barrier or a small cross-section here doesn't show that the real capture is slow."}, "known_error": "A random sample, of 69 levels of 25 defects, was repeated in HSE06 in a cell about twice as large, at one k-point. In gaps over 2 eV the levels moved by 0.3% of the gap on average, the relaxation energies by 1.5% of their mean and the barriers by 5% of theirs. In narrower gaps those were 1.3%, 7% and 27%, the last mostly in a few cases. Cross-sections typically moved under twofold, but at worst by over 10⁵ (in Ge). By the later, fuller set of those repeats, about one in nine distances between the minima, and one in seven Huang–Rhys factors, moved by 10% or more. Searching 26 crossings in all coordinates changed their barriers by about 20% of their mean, and lowered 5 by over 0.1 eV. In a small cell, VASP's HSE06 repeated 172 sums of the two relaxation energies to 0.3% of their mean in the wider gaps, and to 0.5% in the narrower. In one more it ended in another electronic state, and was 55% higher. A barrier that rests on an extended curve is rough. Searching 61 defects again, with three times the random moves, found a lower state at 7 of their 183 stable charges (4%).", "definitions": "Q is the mass-weighted distance along the straight line from the higher charge's minimum (x = 0) to the lower's (x = 1). A charge's relaxation energy is its energy at the other's structure above its own minimum. Its phonon energy is from the cell's curvature along Q about that minimum, and its Huang–Rhys factor counts the phonons in its relaxation. A barrier on the curves is the least classical energy at which the two states meet, with the carrier at its band's edge. Tunnelling or a crossing off the line can make a real activation energy far lower, and a repulsive centre's field adds to it. Marcus's is (released − λ)²/4λ, for the mean relaxation energy λ, where the two are within twofold. A capture is inverted if it releases more than the final charge's relaxation energy. Light's energies are vertical ones, between the level and that band's edge. They're given where they lie in the gap and both charges keep the carrier on the defect, and don't show that it glows. A width is at half height, for a Gaussian. It takes one vibration along the line for all those in the cell, and so is narrower than they would give wherever soft and stiff ones both take part. A cross-section is for direct capture by many phonons alone, into one final structure, and is the coefficient over √(3kT/m), with the density-of-states mass. It leaves out capture through excited or hydrogen-like states, other vibrations, Auger capture and light, so a real one can be far larger. The carrier is taken to be in its band, though many oxides trap holes by themselves. A host's atom between the sites, with an empty site beside it, has sometimes just swung aside by about 1 Å, with its bonds whole. A small v is a vacancy.", "notes_with_values_in_HSE06_unless_they_name_another_method": ["In this host HSE06 traps a hole with no defect, about 0.35 eV from its band's edge. So a defect binds one only by as much as its level is deeper than that.", "Some of these results are doubtful; see the notes after them."], "band_gap_eV": {"HSE06": 5.62, "DD-r²SCAN": 6.33, "HISS": 6.49, "r²SCAN": 4.47}, "level_above_valence_band_eV": {"HSE06": 5.5, "DD-r²SCAN": 5.9, "HISS": 6.22, "r²SCAN": 4.65}, "distance_between_the_minima_u½Å": {"HSE06": 3.7, "DD-r²SCAN": 4.04, "HISS": 3.87, "r²SCAN": 3.84}, "longest_move_of_an_atom_Å": {"HSE06": 0.37, "DD-r²SCAN": 0.4, "HISS": 0.37, "r²SCAN": 0.44}, "part_of_each_relaxation_energy_from_ions_beyond_the_cell_eV": 0.29, "states": [{"charge": -2, "net_spin_μB": 0, "structure_in_HSE06": "One Ga lies 0.39 Å from a 7-fold site of Hf, with 5 O at 1.87 to 2.08 Å. One La lies on a 7-fold site of Zr, with 8 O at 2.21 to 2.92 Å. Those two atoms are 3.64 Å apart.", "relaxation_energy_eV": {"HSE06": 1.51, "DD-r²SCAN": 1.64, "HISS": 1.67, "r²SCAN": 1.43}, "phonon_energy_meV": {"HSE06": 32, "DD-r²SCAN": 31, "HISS": 33, "r²SCAN": 29}, "Huang_Rhys_factor": {"HSE06": 42.0, "DD-r²SCAN": 47.0, "HISS": 45.0, "r²SCAN": 42.0}}, {"charge": -3, "net_spin_μB": 1, "structure_in_HSE06": "One Ga lies 0.39 Å from a 7-fold site of Hf, with 4 O at 1.90 to 2.38 Å. One La lies on a 7-fold site of Zr, with 8 O at 2.21 to 2.74 Å. Those two atoms are 3.54 Å apart. Of the host's other atoms, these have drawn together: O–Zr from 3.45 to 2.89 Å.", "relaxation_is_a_rough_one_from_an_extended_curve_in": "HSE06, DD-r²SCAN, HISS and r²SCAN", "relaxation_energy_eV": {"HSE06": 1.17, "DD-r²SCAN": 1.35, "HISS": 1.45, "r²SCAN": 0.94}, "phonon_energy_meV": {"HSE06": 25, "DD-r²SCAN": 25, "HISS": 27, "r²SCAN": 22}, "Huang_Rhys_factor": {"HSE06": 39.0, "DD-r²SCAN": 46.0, "HISS": 47.0, "r²SCAN": 34.0}}], "electron_capture": {"reaction": "Ga_Hf–La_Zr(-2) + e⁻ → Ga_Hf–La_Zr(-3)", "centre": "repulsive", "energy_released_eV": {"HSE06": 0.12, "DD-r²SCAN": 0.43, "HISS": 0.27, "r²SCAN": -0.18}, "barrier_rests_on_an_extended_curve_in": "HSE06, DD-r²SCAN, HISS and r²SCAN", "Marcus's_barrier_eV": {"HSE06": 0.28, "DD-r²SCAN": 0.19, "HISS": 0.27, "r²SCAN": 0.39}, "absorbed_light_that_frees_the_carrier_eV": {"HSE06": 1.62, "DD-r²SCAN": 2.07, "HISS": 1.95, "r²SCAN": 1.25}, "direct_multiphonon_cross_section_at_300_K_cm²": {"HSE06": 2e-23, "DD-r²SCAN": 8.8e-22, "HISS": 2e-23, "r²SCAN": "under 1e-24"}, "its_range_among_the_hybrids_in_decades": 1.6, "in_HSE06": {"coupling_eV_per_u½Å": 0.0078, "coupling_taken_at": "Ga_Hf–La_Zr(-3)", "Sommerfeld_factor_at_300_K": 0.0004, "coefficient_at_300_K_cm³_per_s": 1.7e-16, "cross_section_cm²": {"150 K": "under 1e-24", "450 K": 1.1e-21}, "its_activation_energy_near_300_K_eV": 0.29}}, "hole_capture": {"reaction": "Ga_Hf–La_Zr(-3) + h⁺ → Ga_Hf–La_Zr(-2)", "centre": "attractive", "energy_released_eV": {"HSE06": 5.5, "DD-r²SCAN": 5.9, "HISS": 6.22, "r²SCAN": 4.65}, "barrier_on_the_curves_eV": {"HSE06": "over 2.5", "DD-r²SCAN": "over 2.5", "HISS": "over 2.5", "r²SCAN": "over 2.5"}, "Marcus's_barrier_eV": {"HSE06": "over 2.5", "DD-r²SCAN": "over 2.5", "HISS": "over 2.5", "r²SCAN": "over 2.5"}, "emitted_light_eV": {"HSE06": 3.99, "DD-r²SCAN": 4.26, "HISS": 4.55, "r²SCAN": 3.22}, "its_width_at_0_K_eV": {"HSE06": 0.54, "DD-r²SCAN": 0.54, "HISS": 0.55, "r²SCAN": 0.53}, "doubts_on_the_cross_section": "In HSE06 the capture releases over three times its relaxation energy, where one vibration gives far too little, and other routes usually take over. An attractive centre often captures much faster through its hydrogen-like states.", "direct_multiphonon_cross_section_at_300_K_cm²": {"HSE06": "under 1e-24", "DD-r²SCAN": "under 1e-24", "HISS": "under 1e-24", "r²SCAN": "under 1e-24"}, "in_HSE06": {"coupling_eV_per_u½Å": 0.0049, "coupling_taken_at": "Ga_Hf–La_Zr(-3)", "Sommerfeld_factor_at_300_K": 27.0}}, "agreement_between_methods": {"the_level_lies": {"in the gap's upper half": "HSE06, DD-r²SCAN and HISS", "outside the gap": "r²SCAN"}, "the_lower_barrier_on_the_curves_is": {"the electron's": "HSE06, DD-r²SCAN, HISS and r²SCAN"}, "the_electron's_capture_is": {"not inverted": "HSE06, DD-r²SCAN, HISS and r²SCAN"}, "the_hole's_capture_is": {"inverted": "HSE06, DD-r²SCAN, HISS and r²SCAN"}, "range_of_λ_among_the_hybrids_as_percent_of_its_mean": 15}, "atoms_in_HSE06": {"orbital_that_takes_the_carrier": "By Löwdin's projections at x = 0.5 and one k-point, which can make like atoms differ, it has 47% on Ga1 (mostly s), and 6% on the half of the atoms that is furthest from the defect.", "bonds_and_near_distances_that_change_most_Å_from_-2_to_-3": ["O4–Ga1 2.068 → 2.502", "O1–Zr2 3.239 → 2.886", "O5–Ga1 2.076 → 2.384", "O4–La1 2.921 → 2.742", "Zr3–O4 2.219 → 2.079", "O3–Zr4 2.321 → 2.217"], "columns": "atom | place at x = 0, in Å from the defect's middle | move to x = 1, in Å | moments at x = 0 and 1, in μB | Bader charges likewise", "nearest_atoms": ["Ga1 | 0.16 1.17 1.38 | -0.20 0.00 -0.03 | 0.00 0.47 | 2.02 1.46", "La1 | -0.16 -1.17 -1.38 | 0.03 0.03 0.05 | 0.00 0.01 | 2.19 2.19", "O1 | -0.88 -0.21 0.68 | 0.08 -0.30 0.20 | 0.00 0.07 | -1.36 -1.36", "O2 | 0.61 0.35 3.06 | -0.03 0.06 0.03 | 0.00 0.03 | -1.36 -1.36", "O3 | -1.26 2.29 2.24 | -0.11 0.02 0.09 | 0.00 0.05 | -1.37 -1.37", "O4 | 1.70 0.32 0.31 | 0.14 -0.15 -0.25 | 0.00 0.05 | -1.38 -1.36", "O5 | 1.32 2.64 2.29 | 0.05 0.16 0.10 | 0.00 0.04 | -1.37 -1.36", "O6 | 0.73 0.58 -2.39 | 0.04 -0.04 -0.05 | 0.00 0.00 | -1.36 -1.36", "O7 | 1.26 -2.45 -0.10 | 0.00 -0.05 -0.01 | 0.00 0.00 | -1.38 -1.38", "O8 | -2.14 -0.23 -2.31 | 0.02 0.00 0.02 | 0.00 0.00 | -1.36 -1.37", "O9 | -1.56 -2.71 -0.10 | -0.01 -0.05 -0.01 | 0.00 0.00 | -1.39 -1.38", "O10 | -1.40 -2.77 -2.80 | 0.01 0.02 0.01 | 0.00 0.00 | -1.40 -1.40", "O11 | 1.45 -2.44 -2.81 | 0.00 0.02 0.01 | 0.00 0.00 | -1.38 -1.38", "O12 | 1.22 2.82 -0.27 | 0.14 0.10 -0.08 | 0.00 0.03 | -1.37 -1.37", "Zr1 | -0.26 3.67 3.54 | 0.01 0.01 0.01 | 0.00 0.02 | 2.73 2.73", "Zr2 | -0.27 -1.36 3.64 | -0.02 0.03 -0.05 | 0.00 0.01 | 2.73 2.72", "Zr3 | 2.35 1.45 -1.49 | 0.02 -0.02 -0.01 | 0.00 0.02 | 2.73 2.73", "Zr4 | -2.90 1.35 3.60 | -0.02 0.01 0.02 | 0.00 0.01 | 2.72 2.71"]}, "curves_in_HSE06": {"columns": "x | Q in u½Å | the cell's energy in eV above its own minimum, of Ga_Hf–La_Zr(-2) | of Ga_Hf–La_Zr(-3). Brackets mark a point that the curve leaves out, as one charge's electrons are changing their state there or before it, and a dash one that wasn't obtained.", "points": ["-0.99 | -3.66 | 2.663 | (2.984)", "-0.78 | -2.88 | 1.451 | (1.788)", "-0.55 | -2.04 | 0.643 | (0.994)", "-0.31 | -1.15 | 0.183 | (0.548)", "0.00 | 0.00 | 0.000 | (0.381)", "0.25 | 0.92 | 0.094 | (0.397)", "0.50 | 1.85 | 0.346 | 0.219", "0.75 | 2.77 | 0.727 | 0.061", "1.00 | 3.70 | 1.219 | 0.000", "1.39 | 5.13 | 2.181 | 0.160", "1.75 | 6.46 | 3.272 | 0.604", "2.14 | 7.89 | 4.652 | 1.397", "2.55 | 9.42 | 6.356 | 2.597"]}, "host_crystal": {"primitive_cell_Å": ["0.0000 5.0511 0.0000", "-0.0077 0.0000 5.0781", "5.2654 0.0000 -0.0080"], "supercell_matrix": [[-2, 1, -1], [1, -2, -1], [-1, -2, 1]], "nearest_image_Å": 12.5, "means_over_directions_in_r²SCAN": {"optical_permittivity": 4.88, "static_permittivity": 23.6, "mean_longitudinal_optical_phonon_meV": 83}, "masses_of_one_band_and_valley_in_HSE06": {"electron": {"density_of_states": 1.8, "harmonic_mean": 1.8}, "hole": {"density_of_states": 2.5, "harmonic_mean": 1.7}}}, "notes_on_the_results": {"notes_with_values_in_HSE06_unless_they_name_another_method": ["This Ga_Hf–La_Zr(-2) lies 0.07 eV above the lowest that was found at that charge, and so is metastable. The level between the two charges' lowest states is at 5.57 eV from the valence band's edge.", "Ga_Hf–La_Zr(-3) is never the lowest charge (a negative U), by at least 0.11 eV: -2 and -4 are equal at 5.46 eV from the valence band's edge.", "In the search for starts this pair at -3 lay above its separated parts at every Fermi level, so there it isn't bound, and would last only while they can't move.", "In r²SCAN the level lies outside the gap, so one of the two charges would give up its carrier to a band.", "With no defect, this host traps electrons in HSE06, and this level is little deeper than that, if at all. "]}, "run_times": ["HSE06 relaxation and search for lower electronic states in our DFT code, 4 runs (144 atoms): 29 to 61 s each on one H100.", "HSE06 in our DFT code: both charges' relaxations, the points of both curves, and the searches for lower electronic states (144 atoms): 261 s on one H100.", "HSE06 relaxation of the perfect supercell, and band edges in the primitive cell, in our DFT code (144 atoms): 24 s on one H200.", "HSE06 electron–phonon couplings with the band edges in our DFT code (144 atoms): 100 s on one H100.", "DD-r²SCAN in our DFT code: both charges' relaxations, the points of both curves, and the searches for lower electronic states (144 atoms): 305 s on one H100.", "DD-r²SCAN relaxation of the perfect supercell, and band edges in the primitive cell, in our DFT code (144 atoms): 24 s on one H200.", "HISS in our DFT code: both charges' relaxations, the points of both curves, and the searches for lower electronic states (144 atoms): 378 s on one H100.", "HISS relaxation of the perfect supercell, and band edges in the primitive cell, in our DFT code (144 atoms): 34 s on one H200.", "r²SCAN in our DFT code: both charges' relaxations, the points of both curves, and the searches for lower electronic states (144 atoms): 934 s on 32 vCPUs (AMD EPYC 9755).", "r²SCAN relaxation of the perfect supercell, and band edges in the primitive cell, in our DFT code (144 atoms): 17 s on 32 vCPUs (AMD EPYC)."]}